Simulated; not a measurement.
{"formula": "Tl3OsBr7", "space_group": "P1", "property": "relaxed structure and formation energy", "method": {"name": "r²SCAN+rVV10", "program": "our DFT code"}, "notes": ["A learned potential took the relaxation's first steps, and DFT finished it. No distortion of lower symmetry was looked for, except any that an order of spins or orbitals brings, so the crystal may be unstable against one.", "The values with spin–orbit coupling rest on a further run, with no atom moved and the spins started along c. All the others leave it out. In our tests on six compounds, our DFT code and VASP differed by 0.01 eV per atom on average in the coupling's effect on the formation energy.", "The hull is built from a list of measured and predicted phases of these elements, in the same method. Most of those were relaxed by a learned potential and then loosely by DFT, which in a few left the potential's cell as it was.", "In our tests the cohesive energies of 22 transition metals missed by 0.4 eV per atom on average, and a compound carries its elements' errors in proportion.", "Without spin–orbit coupling, which lowers free atoms of Tl, Pb, Bi and Po, the cohesive energy is too high.", "A label such as Tl1 counts that element's sites, in the structure's order.", "The formation energy is relative to hcp Tl, hcp Os and solid Br₂.", "Our list of phases has no other structure of this formula, so none was compared.", "Its gap is called direct or indirect in the zone of the magnetic cell, which is twice as large as the crystal's primitive cell and folds its bands.", "Without a U, the gap in r²SCAN+rVV10 of a compound with moments on an open d shell can be several times too narrow.", "The magnetic orders were compared without spin–orbit coupling, which is strong on Os, and can change which is lowest.", "r²SCAN+rVV10 can choose the wrong magnetic order, or give one to a crystal that really has none."], "caution": "Some of these results are doubtful; see the notes after them.", "values": {"formation_energy_eV_per_atom": -0.611, "energy_above_hull_meV_per_atom": 53, "cohesive_energy_eV_per_atom": 2.98, "band_gap_eV": 0.33, "gap_is_direct": false, "least_direct_gap_eV": 0.43, "density_g_per_cm3": 6.8, "volume_Å3_per_atom": 30.25, "magnetic_order": "antiferromagnetic", "kind_of_order_is_decided_in_this_method": true, "net_moment_μB_per_formula_unit": 0.0, "formation_energy_with_spin_orbit_eV_per_atom": -0.571, "band_gap_with_spin_orbit_eV": 0.34, "dimensions_of_bonding": 3, "is_polar": true, "nearest_neighbours_Å": {"Os–Br": 2.43, "Tl–Br": 3.17}, "neighbours": {"Tl1": "9 Br at 3.23 to 3.90 Å and 1 Tl at 3.88 Å [1 more Br at 4.03 Å]", "Tl2": "7 Br at 3.17 to 3.61 Å [1 more Br at 3.84 Å]", "Tl3": "10 Br at 3.21 to 3.90 Å", "Os": "6 Br at 2.43 to 2.53 Å [OsBr₆ octahedron]", "Br1": "1 Os at 2.53 Å and 5 Tl at 3.39 to 3.87 Å", "Br2, Br3, Br5, Br6 and Br7": "1 Os at 2.43 to 2.52 Å and 3 Tl at 3.20 to 3.80 Å", "Br4": "3 Tl (1 at 3.17, 1 at 3.21 and 1 at 3.24 Å)"}, "lowest_mixture_of_other_formulas": [{"formula": "Tl2OsBr6", "space_group": "P4/mnc", "share_of_atoms": 0.818, "formation_energy_eV_per_atom": -0.6, "structure_is_from": "OQMD"}, {"formula": "TlBr", "space_group": "Pm-3m", "share_of_atoms": 0.182, "formation_energy_eV_per_atom": -0.954, "structure_is_from": "the Materials Project"}], "energy_above_that_mixture_meV_per_atom": 53}, "structure": {"cell": {"a": 6.148, "b": 7.1, "c": 8.258, "alpha": 78.29, "beta": 72.78, "gamma": 77.83}, "sites": [["Tl", "1a", 0, 0, 0], ["Tl", "1a", 0.0531, 0.8658, 0.5559], ["Tl", "1a", 0.5187, 0.4048, 0.772], ["Os", "1a", 0.0265, 0.4382, 0.2769], ["Br", "1a", 0.0902, 0.3587, 0.5739], ["Br", "1a", 0.3134, 0.1473, 0.1857], ["Br", "1a", 0.3301, 0.6374, 0.1778], ["Br", "1a", 0.5368, 0.9479, 0.7818], ["Br", "1a", 0.7227, 0.238, 0.3741], ["Br", "1a", 0.7379, 0.7286, 0.3702], ["Br", "1a", 0.9593, 0.5149, 0.9819]], "relaxed_in": "r²SCAN+rVV10", "before_relaxation": {"source": "a calculated one from the Alexandria database", "space_group": "Cm", "cell": {"a": 11.192, "b": 9.912, "c": 8.298, "beta": 117.7}, "sites": [["Tl", "2a", 0, 0, 0], ["Tl", "4b", 0.008, 0.2886, 0.5335], ["Os", "2a", 0.4937, 0, 0.0198], ["Br", "2a", 0.3372, 0, 0.1592], ["Br", "2a", 0.6549, 0, 0.886], ["Br", "2a", 0.9622, 0, 0.6126], ["Br", "4b", 0.1304, 0.3174, 0.2347], ["Br", "4b", 0.3561, 0.1792, 0.7958]]}}, "notes_on_the_results": {"notes": ["The crystal's relaxation began in space group Cm with 11 atoms in the primitive cell, and didn't keep that symmetry.", "Through its 9 Br, Tl1 shares faces with 4 Tl and 2 Os, edges with 2 Tl, and corners with 8 Tl and 1 Os. Through its 7 Br, Tl2 shares faces with 3 Tl and 2 Os, an edge with 1 Tl, and corners with 8 Tl. Through its 10 Br, Tl3 shares faces with 5 Tl and 2 Os, edges with 3 Tl, and corners with 8 Tl and 2 Os. Through its 6 Br, Os shares faces with 6 Tl, and corners with 3 Tl.", "Spin–orbit coupling changes the gap by at most a third, and on average narrows the direct gaps by under a third of the least one, so the bands are taken not to be inverted by it."], "on_the_method": {"known_error": "On compounds with a large volume per atom in our tests, it missed measured formation enthalpies by 0.06 eV per atom and volumes by 1.7% on average. Its competing phases and elements may have used any of our builds. Put on one zero, their energies agreed within 0.13 meV per atom in nine of ten, but about one magnetic run in fifty ended in another state."}}, "run_times": {"relaxation_and_ground_state": ["The learned potential PET-MAD, first guess at the structure, which DFT may not use (11 atoms): 16 s on 4 vCPUs (Intel Xeon).", "Our DFT code, r²SCAN+rVV10 single point, 2 runs (11 atoms): 14 s (80 k-points, light settings) and 35 s (32 k-points, spin-polarised) on 4 vCPUs (Intel Xeon).", "Our DFT code, r²SCAN+rVV10 single point, 23 runs (spin-polarised, light settings): from 7 s (11 atoms, 80 k-points) to 44 s (22 atoms, 40 k-points) on 16 vCPUs, summing to 7.2 min.", "Our DFT code, r²SCAN+rVV10 relaxation, 12 runs: from 21 s (11 atoms, 100 k-points, 8 steps) to 7.6 min (22 atoms, 30 k-points, spin-polarised, 27 steps) on 16 vCPUs (Intel Xeon), summing to 21 min.", "Our DFT code, r²SCAN+rVV10 single point with band energies, 3 runs (22 atoms, spin-polarised): from 25 s (20 k-points, bands at 13 k-points) to 1.9 min (64 k-points, bands at 129 k-points) on 16 vCPUs (Intel Xeon), summing to 3.5 min.", "Our DFT code, r²SCAN+rVV10+SOC single point with band energies, 2 runs (22 atoms, 20 k-points): 63 s (bands at 13 k-points) and 80 s (with a search for the band edges over many further k-points) on 16 vCPUs (Intel Xeon).", "Together these used 9.2 vCPU-hours."]}}